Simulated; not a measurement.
{"formula": "MgPtSbO6", "space_group": "P-31c", "property": "magnetocrystalline anisotropy and orbital moments", "method": {"name": "r²SCAN with spin–orbit coupling, by second variation with a local stand-in for r²SCAN's exchange–correlation kernel in the spins' response", "program": "dft", "known_error": "On 20 ferromagnetic metals in our tests, given their measured structures and orders, it had the measured easy direction for 15 and the anisotropy constant within a factor of two for 10, but another order can reverse its sign."}, "notes": ["These values belong to the calculated collinear order, which may well not be the real one, and another order would have others.", "The finest k-mesh has 1,568 points, with 118 empty bands and a smearing of 0.1 eV.", "The remaining notes are on the crystal's structure and ground state.", "Without a U, r²SCAN can turn an insulating oxide or halide with moments into a metal.", "r²SCAN can give a metal moments that are too large, or that the real one lacks, and can choose the wrong order."], "structure": {"cell": {"a": 5.17, "c": 8.816}, "sites": [["Mg", "2b", 0, 0, 0], ["Pt", "2c", "1/3", "2/3", 0.25], ["Sb", "2d", "2/3", "1/3", 0.25], ["O", "12i", 0.0019, 0.348, 0.131]], "relaxed_in": "r²SCAN", "starting_structure": "a calculated one from the Alexandria database"}, "values": {"anisotropy_constant_MJ_per_m3": null}, "ground_state": {"method": "r²SCAN", "program": "dft", "energy_above_hull_meV_per_atom": 85, "magnetic_order": "ferromagnetic"}, "notes_on_the_results": {"notes": ["None of the figures below is given as a value, since it is an oxide or a halide that comes out as a metal, which is often false and then spoils the anisotropy.", "Spin–orbit coupling is added to the collinear state by second variation. In r²SCAN the spin moments within atomic spheres are Pt 0.23, O 0.11 μB. The net spin moment gives μ₀M = 0.11 T.", "The spins come out lying in the plane at right angles to c. Along c they cost 4.40 meV per magnetic atom more, so K = −6.91 MJ/m³, to within about 0.30 from the k-points and their smearing. The order has less symmetry than the crystal, and these directions are for one of its domains.", "Orbital moments within atomic spheres, in second variation, with the spins along c and then along b, and positive where parallel to the atom's spin: Pt 0.003 and 0.135; O 0.003 and 0.008 μB.", "The remaining notes are on the crystal's structure and ground state.", "Spin–orbit coupling takes the ground state's density of states at the Fermi level from 0.31 to 0.49 per eV per atom.", "Spin–orbit coupling takes the ground state's largest spin moment from 0.24 to 0.16 μB."]}, "run_times": {"this_property": ["r²SCAN single point with force-theorem magnetic anisotropy, 2 runs (18 atoms, 196 k-points, spin-polarised): 60 s and 3.7 min (1,568-point k-mesh for the non-self-consistent bands) on 16 vCPUs (AMD EPYC).", "pymatgen, Ewald sums of magnetic dipoles: 1 s on 4 vCPUs (AMD EPYC).", "Together these used 76 vCPU-minutes."]}}